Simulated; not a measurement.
{"material": "amorphous SnO₂ on 4H-SiC", "family": "amorphous insulators on GaN and silicon carbide", "design": {"channel": "4H-SiC", "host": "Sn", "guest": null, "share": 0.4, "nitrogen": 0}, "what": "one periodic stack of amorphous SnO₂ and 4H-SiC(0001), with two interfaces", "formula": "Sn34C120H24O80Si120", "method": "Quenched from the melt with the learned potential PET-MAD, and partly relaxed in r²SCAN with the channel's inner planes held. The barriers use this stack's line-up, HSE06 edges for the channel, and dielectric-dependent PBE0 edges for the vibrating glass. The channel is two mirrored halves, whose backs are capped with hydrogen and face each other across a gap.", "check_against_measurements": {"summary": "Barriers for holes were compared with 18 photoemission values from three groups, mostly of simple oxides on GaN. A change of insulator within one group's values was 0.63 eV off, against 1.03 eV for predicting no change, but among the metal oxides alone it was hardly better than predicting no change. Barriers for electrons failed the same check (1.6 eV off, no better than no change), and oxynitrides, the interface's own dipole and the other properties are unchecked.", "properties": {"barrier for holes": {"bar": "missed, with an error in a change of 0.63 eV, where 0.5 was allowed and predicting no change gives 1.03", "least_change_taken_as_resolved": "0.65 eV"}}, "failed": {"barrier for electrons": "an error in a change of 1.63 eV, against a bar of 0.50 and 1.60 for predicting no change"}}, "known_limit": "Against 12 measured cases on GaN and SiC, ten of this method's conduction edges were within about 0.8 eV, as often high as low. MgO's was about 3 eV too low, and that of an oxide of Al and Ti 1.5 eV too high. So a change in the barrier for electrons between insulators was no better than predicting none.", "caveats": ["By our own rule, a cell is partly crystallised if its cations' strongest Bragg peak is over half a perfect crystal's. Glassy ones have 0.15 to 0.4 of it, and some lie between.", "The hybrid's gaps of these glasses can miss those of real films by about 2 eV either way. Silica's is 9.9 eV against a measured 8.9 (Afanas'ev and Stesmans, 2000), and MgO's barriers on GaN are 2.3 eV for holes and 0.1 for electrons, against a measured 1.2 and 2.8 (Supardan and colleagues, 2019)."], "quench_ps": 13.8, "partly_crystallised": false, "strongest_bragg_peak_of_the_cations": 0.256, "barriers_ev": {"electrons": -2.513, "holes": 2.264}, "r2scan_gap_at_one_k_point_ev": 0.638, "largest_force_left_ev_angstrom": 0.113, "structure_from_learned_potential": {"lattice_angstrom": [[9.228, 5.328, 0.0], [-9.228, 5.328, 0.0], [0.0, 0.0, 45.746]], "sites_fractional": [["Si", 0.0025, 0.5017, 0.5988], ["Si", 0.1656, 0.8336, 0.5995], ["Si", 0.0008, 0.0049, 0.5995], ["Si", 0.1689, 0.3346, 0.5979], ["Si", 0.3321, 0.6663, 0.5987], ["Si", 0.3293, 0.1653, 0.6002], ["Si", 0.5035, 0.5059, 0.6007], ["Si", 0.6685, 0.8333, 0.6003], ["Si", 0.4975, 0.0008, 0.5987], ["Si", 0.6684, 0.3347, 0.5995], ["Si", 0.8344, 0.6653, 0.5999], ["Si", 0.8299, 0.1639, 0.5989], ["C", 0.1668, 0.6683, 0.5849], ["C", 0.3314, 0.0006, 0.5853], ["C", 0.1674, 0.1677, 0.5847], ["C", 0.3359, 0.5017, 0.585], ["C", 0.5012, 0.8345, 0.586], ["C", 0.4993, 0.3342, 0.5871], ["C", 0.669, 0.668, 0.5857], ["C", 0.8327, 0.0001, 0.5851], ["C", 0.6654, 0.167, 0.5852], ["C", 0.8343, 0.4997, 0.5851], ["C", 0.9995, 0.8351, 0.5862], ["C", 0.9987, 0.3322, 0.5857], ["Si", 0.1666, 0.6671, 0.5441], ["Si", 0.3327, 0.0001, 0.5442], ["Si", 0.1669, 0.1666, 0.544], ["Si", 0.3343, 0.5004, 0.5442], ["Si", 0.5005, 0.8336, 0.5446], ["Si", 0.4996, 0.3336, 0.545], ["Si", 0.667, 0.6669, 0.5446], ["Si", 0.8331, 0.9997, 0.5442], ["Si", 0.6665, 0.1668, 0.5441], ["Si", 0.8334, 0.4999, 0.5442], ["Si", 0.9996, 0.8336, 0.5447], ["Si", 0.9994, 0.3329, 0.5443], ["C", 0.1667, 0.5, 0.5304], ["C", 0.3333, 0.8333, 0.5304], ["C", 0.1667, 1.0, 0.5304], ["C", 0.3333, 0.3333, 0.5304], ["C", 0.5, 0.6667, 0.5304], ["C", 0.5, 0.1667, 0.5304], ["C", 0.6667, 0.5, 0.5304], ["C", 0.8333, 0.8333, 0.5304], ["C", 0.6667, 1.0, 0.5304], ["C", 0.8333, 0.3333, 0.5304], ["C", 0.0, 0.6667, 0.5304], ["C", 0.0, 0.1667, 0.5304], ["Si", 0.1667, 0.5, 0.489], ["Si", 0.3333, 0.8333, 0.489], ["Si", 0.1667, 1.0, 0.489], ["Si", 0.3333, 0.3333, 0.489], ["Si", 0.5, 0.6667, 0.489], ["Si", 0.5, 0.1667, 0.489], ["Si", 0.6667, 0.5, 0.489], ["Si", 0.8333, 0.8333, 0.489], ["Si", 0.6667, 1.0, 0.489], ["Si", 0.8333, 0.3333, 0.489], ["Si", 0.0, 0.6667, 0.489], ["Si", 0.0, 0.1667, 0.489], ["C", 0.1667, 0.6667, 0.4752], ["C", 0.3333, 0.0, 0.4752], ["C", 0.1667, 0.1667, 0.4752], ["C", 0.3333, 0.5, 0.4752], ["C", 0.5, 0.8333, 0.4752], ["C", 0.5, 0.3333, 0.4752], ["C", 0.6667, 0.6667, 0.4752], ["C", 0.8333, 0.0, 0.4752], ["C", 0.6667, 0.1667, 0.4752], ["C", 0.8333, 0.5, 0.4752], ["C", 0.0, 0.8333, 0.4752], ["C", 0.0, 0.3333, 0.4752], ["Si", 0.1667, 0.6667, 0.4339], ["Si", 0.3333, 0.0, 0.4339], ["Si", 0.1667, 0.1667, 0.4339], ["Si", 0.3333, 0.5, 0.4339], ["Si", 0.5, 0.8333, 0.4339], ["Si", 0.5, 0.3333, 0.4339], ["Si", 0.6667, 0.6667, 0.4339], ["Si", 0.8333, 0.0, 0.4339], ["Si", 0.6667, 0.1667, 0.4339], ["Si", 0.8333, 0.5, 0.4339], ["Si", 0.0, 0.8333, 0.4339], ["Si", 0.0, 0.3333, 0.4339], ["C", 1.0, 0.5, 0.4203], ["C", 0.1667, 0.8333, 0.4203], ["C", 0.0, 0.0, 0.4203], ["C", 0.1667, 0.3333, 0.4203], ["C", 0.3333, 0.6667, 0.4203], ["C", 0.3333, 0.1667, 0.4203], ["C", 0.5, 0.5, 0.4203], ["C", 0.6667, 0.8333, 0.4203], ["C", 0.5, 1.0, 0.4203], ["C", 0.6667, 0.3333, 0.4203], ["C", 0.8333, 0.6667, 0.4203], ["C", 0.8333, 0.1667, 0.4203], ["Si", 1.0, 0.5, 0.3789], ["Si", 0.1667, 0.8333, 0.3789], ["Si", 0.0, 0.0, 0.3789], ["Si", 0.1667, 0.3333, 0.3789], ["Si", 0.3333, 0.6667, 0.3789], ["Si", 0.3333, 0.1667, 0.3789], ["Si", 0.5, 0.5, 0.3789], ["Si", 0.6667, 0.8333, 0.3789], ["Si", 0.5, 1.0, 0.3789], ["Si", 0.6667, 0.3333, 0.3789], ["Si", 0.8333, 0.6667, 0.3789], ["Si", 0.8333, 0.1667, 0.3789], ["C", 0.1667, 0.6667, 0.3651], ["C", 0.3333, 0.0, 0.3651], ["C", 0.1667, 0.1667, 0.3651], ["C", 0.3333, 0.5, 0.3651], ["C", 0.5, 0.8333, 0.3651], ["C", 0.5, 0.3333, 0.3651], ["C", 0.6667, 0.6667, 0.3651], ["C", 0.8333, 0.0, 0.3651], ["C", 0.6667, 0.1667, 0.3651], ["C", 0.8333, 0.5, 0.3651], ["C", 0.0, 0.8333, 0.3651], ["C", 0.0, 0.3333, 0.3651], ["H", 0.1667, 0.6667, 0.3417], ["H", 0.3333, 0.0, 0.3417], ["H", 0.1667, 0.1667, 0.3417], ["H", 0.3333, 0.5, 0.3417], ["H", 0.5, 0.8333, 0.3417], ["H", 0.5, 0.3333, 0.3417], ["H", 0.6667, 0.6667, 0.3417], ["H", 0.8333, 0.0, 0.3417], ["H", 0.6667, 0.1667, 0.3417], ["H", 0.8333, 0.5, 0.3417], ["H", 0.0, 0.8333, 0.3417], ["H", 0.0, 0.3333, 0.3417], ["Si", 0.9985, 0.5028, 0.9998], ["Si", 0.163, 0.8325, 0.003], ["Si", 0.0016, 0.006, 0.9985], ["Si", 0.1735, 0.3373, 0.9982], ["Si", 0.3314, 0.6655, 0.9998], ["Si", 0.3342, 0.1617, 0.9988], ["Si", 0.5021, 0.5014, 0.0001], ["Si", 0.6668, 0.8362, 0.999], ["Si", 0.4972, 0.9969, 0.9996], ["Si", 0.667, 0.334, 0.9987], ["Si", 0.8349, 0.6713, 0.9994], ["Si", 0.8301, 0.1667, 0.9993], ["C", 0.1643, 0.6653, 0.0145], ["C", 0.3332, 0.9978, 0.0143], ["C", 0.1701, 0.1695, 0.0127], ["C", 0.3349, 0.5012, 0.014], ["C", 0.4986, 0.8327, 0.0136], ["C", 0.4996, 0.3315, 0.013], ["C", 0.668, 0.6695, 0.0133], ["C", 0.8342, 0.0029, 0.0133], ["C", 0.6637, 0.1657, 0.0135], ["C", 0.8326, 0.5017, 0.0134], ["C", 0.9986, 0.8376, 0.0142], ["C", 0.0016, 0.3348, 0.0118], ["Si", 0.1661, 0.6659, 0.0553], ["Si", 0.3339, 0.0001, 0.0552], ["Si", 0.1674, 0.1675, 0.0542], ["Si", 0.3336, 0.5, 0.0548], ["Si", 0.4999, 0.8333, 0.0547], ["Si", 0.4998, 0.3327, 0.0544], ["Si", 0.667, 0.6674, 0.0545], ["Si", 0.8336, 0.0005, 0.0545], ["Si", 0.6659, 0.1662, 0.0546], ["Si", 0.8331, 0.5003, 0.0546], ["Si", 0.9991, 0.8343, 0.0551], ["Si", 0.0005, 0.3335, 0.0541], ["C", 0.1667, 0.5, 0.0687], ["C", 0.3333, 0.8333, 0.0687], ["C", 0.1667, 1.0, 0.0687], ["C", 0.3333, 0.3333, 0.0687], ["C", 0.5, 0.6667, 0.0687], ["C", 0.5, 0.1667, 0.0687], ["C", 0.6667, 0.5, 0.0687], ["C", 0.8333, 0.8333, 0.0687], ["C", 0.6667, 1.0, 0.0687], ["C", 0.8333, 0.3333, 0.0687], ["C", 0.0, 0.6667, 0.0687], ["C", 0.0, 0.1667, 0.0687], ["Si", 0.1667, 0.5, 0.1101], ["Si", 0.3333, 0.8333, 0.1101], ["Si", 0.1667, 1.0, 0.1101], ["Si", 0.3333, 0.3333, 0.1101], ["Si", 0.5, 0.6667, 0.1101], ["Si", 0.5, 0.1667, 0.1101], ["Si", 0.6667, 0.5, 0.1101], ["Si", 0.8333, 0.8333, 0.1101], ["Si", 0.6667, 1.0, 0.1101], ["Si", 0.8333, 0.3333, 0.1101], ["Si", 0.0, 0.6667, 0.1101], ["Si", 0.0, 0.1667, 0.1101], ["C", 0.1667, 0.6667, 0.1239], ["C", 0.3333, 0.0, 0.1239], ["C", 0.1667, 0.1667, 0.1239], ["C", 0.3333, 0.5, 0.1239], ["C", 0.5, 0.8333, 0.1239], ["C", 0.5, 0.3333, 0.1239], ["C", 0.6667, 0.6667, 0.1239], ["C", 0.8333, 0.0, 0.1239], ["C", 0.6667, 0.1667, 0.1239], ["C", 0.8333, 0.5, 0.1239], ["C", 0.0, 0.8333, 0.1239], ["C", 0.0, 0.3333, 0.1239], ["Si", 0.1667, 0.6667, 0.1651], ["Si", 0.3333, 0.0, 0.1651], ["Si", 0.1667, 0.1667, 0.1651], ["Si", 0.3333, 0.5, 0.1651], ["Si", 0.5, 0.8333, 0.1651], ["Si", 0.5, 0.3333, 0.1651], ["Si", 0.6667, 0.6667, 0.1651], ["Si", 0.8333, 0.0, 0.1651], ["Si", 0.6667, 0.1667, 0.1651], ["Si", 0.8333, 0.5, 0.1651], ["Si", 0.0, 0.8333, 0.1651], ["Si", 0.0, 0.3333, 0.1651], ["C", 1.0, 0.5, 0.1788], ["C", 0.1667, 0.8333, 0.1788], ["C", 0.0, 0.0, 0.1788], ["C", 0.1667, 0.3333, 0.1788], ["C", 0.3333, 0.6667, 0.1788], ["C", 0.3333, 0.1667, 0.1788], ["C", 0.5, 0.5, 0.1788], ["C", 0.6667, 0.8333, 0.1788], ["C", 0.5, 1.0, 0.1788], ["C", 0.6667, 0.3333, 0.1788], ["C", 0.8333, 0.6667, 0.1788], ["C", 0.8333, 0.1667, 0.1788], ["Si", 1.0, 0.5, 0.2202], ["Si", 0.1667, 0.8333, 0.2202], ["Si", 0.0, 0.0, 0.2202], ["Si", 0.1667, 0.3333, 0.2202], ["Si", 0.3333, 0.6667, 0.2202], ["Si", 0.3333, 0.1667, 0.2202], ["Si", 0.5, 0.5, 0.2202], ["Si", 0.6667, 0.8333, 0.2202], ["Si", 0.5, 1.0, 0.2202], ["Si", 0.6667, 0.3333, 0.2202], ["Si", 0.8333, 0.6667, 0.2202], ["Si", 0.8333, 0.1667, 0.2202], ["C", 0.1667, 0.6667, 0.2339], ["C", 0.3333, 0.0, 0.2339], ["C", 0.1667, 0.1667, 0.2339], ["C", 0.3333, 0.5, 0.2339], ["C", 0.5, 0.8333, 0.2339], ["C", 0.5, 0.3333, 0.2339], ["C", 0.6667, 0.6667, 0.2339], ["C", 0.8333, 0.0, 0.2339], ["C", 0.6667, 0.1667, 0.2339], ["C", 0.8333, 0.5, 0.2339], ["C", 0.0, 0.8333, 0.2339], ["C", 0.0, 0.3333, 0.2339], ["H", 0.1667, 0.6667, 0.2573], ["H", 0.3333, 0.0, 0.2573], ["H", 0.1667, 0.1667, 0.2573], ["H", 0.3333, 0.5, 0.2573], ["H", 0.5, 0.8333, 0.2573], ["H", 0.5, 0.3333, 0.2573], ["H", 0.6667, 0.6667, 0.2573], ["H", 0.8333, 0.0, 0.2573], ["H", 0.6667, 0.1667, 0.2573], ["H", 0.8333, 0.5, 0.2573], ["H", 0.0, 0.8333, 0.2573], ["H", 0.0, 0.3333, 0.2573], ["O", 0.3339, 0.6659, 0.6336], ["O", 0.8806, 0.3677, 0.8696], ["O", 0.807, 0.1433, 0.635], ["O", 0.3257, 0.3582, 0.7388], ["O", 0.1549, 0.8693, 0.7024], ["Sn", 0.4119, 0.6065, 0.7349], ["O", 0.0426, 0.1273, 0.8781], ["O", 0.4126, 0.0725, 0.7409], ["O", 0.6735, 0.3363, 0.9633], ["O", 0.0843, 0.5663, 0.808], ["O", 0.8663, 0.8515, 0.6844], ["O", 0.1714, 0.3434, 0.6331], ["O", 0.8099, 0.3243, 0.6806], ["O", 0.8296, 0.931, 0.7394], ["O", 0.3079, 0.1526, 0.6361], ["O", 0.9468, 0.7713, 0.7459], ["Sn", 0.6746, 0.2608, 0.7658], ["Sn", 0.209, 0.2662, 0.6679], ["Sn", 0.8197, 0.3496, 0.9346], ["O", 0.6112, 0.3626, 0.7353], ["O", 0.4869, 0.9871, 0.9626], ["O", 0.6874, 0.015, 0.6871], ["O", 0.1536, 0.8288, 0.9673], ["Sn", 0.0152, 0.938, 0.715], ["O", 0.7203, 0.028, 0.8549], ["Sn", 0.6637, 0.9928, 0.9368], ["O", 0.842, 0.026, 0.913], ["O", 0.0896, 0.9042, 0.9168], ["Sn", 0.3755, 0.4027, 0.9342], ["O", 0.0011, 0.3571, 0.9181], ["Sn", 0.5647, 0.6763, 0.8058], ["O", 0.7207, 0.6651, 0.7795], ["O", 0.421, 0.3684, 0.6843], ["O", 0.038, 0.5601, 0.6913], ["O", 0.3459, 0.8351, 0.6817], ["O", 0.6828, 0.3352, 0.6354], ["O", 0.2952, 0.1676, 0.8498], ["Sn", 0.6453, 0.1534, 0.6618], ["O", 0.0055, 0.0193, 0.9633], ["O", 0.6037, 0.6279, 0.7224], ["O", 0.1679, 0.7128, 0.9195], ["O", 0.8575, 0.4819, 0.7576], ["O", 0.8335, 0.6506, 0.6352], ["Sn", 0.9083, 0.457, 0.8323], ["Sn", 0.8824, 0.1898, 0.8809], ["O", 0.3195, 0.6608, 0.9648], ["O", 0.7947, 0.2928, 0.8041], ["O", 0.971, 0.2235, 0.8355], ["O", 0.9549, 0.1205, 0.7837], ["Sn", 0.6952, 0.0019, 0.7334], ["O", 0.4832, 0.7436, 0.8372], ["O", 0.5135, 0.5048, 0.965], ["Sn", 0.2351, 0.6209, 0.6708], ["Sn", 0.9826, 0.702, 0.9338], ["Sn", 0.9717, 0.3335, 0.7049], ["O", 0.4937, 0.837, 0.735], ["O", 0.4882, 0.0138, 0.6345], ["Sn", 0.7515, 0.5854, 0.74], ["O", 0.5406, 0.5167, 0.833], ["O", 0.0133, 0.5108, 0.6344], ["O", 0.7083, 0.1724, 0.9104], ["Sn", 0.449, 0.312, 0.8213], ["O", 0.1928, 0.3532, 0.9622], ["O", 0.1656, 0.832, 0.6352], ["O", 0.0047, 0.0281, 0.6347], ["O", 0.0274, 0.9399, 0.8147], ["O", 0.8373, 0.5871, 0.8424], ["O", 0.0798, 0.3812, 0.747], ["O", 0.2465, 0.2745, 0.8048], ["O", 0.8316, 0.5288, 0.9113], ["Sn", 0.5758, 0.5785, 0.677], ["O", 0.5107, 0.2505, 0.7882], ["Sn", 0.7856, 0.0945, 0.8109], ["O", 0.5089, 0.5186, 0.6361], ["O", 0.9885, 0.16, 0.6876], ["Sn", 0.0626, 0.5426, 0.7662], ["Sn", 0.0413, 0.061, 0.9209], ["O", 0.5271, 0.8535, 0.908], ["Sn", 0.4103, 0.237, 0.7182], ["O", 0.995, 0.5112, 0.9629], ["Sn", 0.3019, 0.9579, 0.9386], ["Sn", 0.1521, 0.2482, 0.7653], ["Sn", 0.8688, 0.5208, 0.6618], ["Sn", 0.2856, 0.9829, 0.6641], ["O", 0.4729, 0.133, 0.6847], ["O", 0.6481, 0.0583, 0.7749], ["O", 0.2279, 0.6711, 0.7411], ["Sn", 0.9015, 0.8909, 0.7792], ["O", 0.211, 0.1107, 0.6918], ["O", 0.1756, 0.4217, 0.6882], ["O", 0.1182, 0.0576, 0.7503], ["O", 0.2573, 0.2063, 0.9152], ["O", 0.3208, 0.5172, 0.9097], ["O", 0.6668, 0.8486, 0.964], ["Sn", 0.4128, 0.2069, 0.8868], ["Sn", 0.8356, 0.9901, 0.6612], ["O", 0.7102, 0.72, 0.8816], ["O", 0.525, 0.4064, 0.9049], ["Sn", 0.3259, 0.8747, 0.7247], ["O", 0.6789, 0.8342, 0.636], ["O", 0.7971, 0.2199, 0.733], ["Sn", 0.1803, 0.5399, 0.9333], ["O", 0.5766, 0.3125, 0.857], ["O", 0.3359, 0.1399, 0.9634], ["O", 0.8432, 0.6817, 0.964], ["O", 0.4048, 0.035, 0.9024], ["O", 0.4235, 0.6361, 0.69], ["Sn", 0.6012, 0.8204, 0.8721], ["O", 0.8131, 0.1689, 0.9636], ["Sn", 0.0943, 0.1263, 0.8349], ["O", 0.7344, 0.885, 0.8037], ["O", 0.4012, 0.5911, 0.7776], ["O", 0.7473, 0.5555, 0.6908], ["Sn", 0.6906, 0.529, 0.8741]]}, "structure_after_r2scan": {"lattice_angstrom": [[9.228, 5.328, 0.0], [-9.228, 5.328, 0.0], [0.0, 0.0, 45.746]], "sites_fractional": [["Si", 0.0031, 0.5012, 0.5986], ["Si", 0.1646, 0.8321, 0.599], ["Si", 0.0007, 0.0044, 0.5994], ["Si", 0.1686, 0.3344, 0.5978], ["Si", 0.3325, 0.6659, 0.5983], ["Si", 0.3289, 0.1649, 0.5999], ["Si", 0.5026, 0.5046, 0.6004], ["Si", 0.6676, 0.8321, 0.6], ["Si", 0.4963, 0.9998, 0.5984], ["Si", 0.6682, 0.3341, 0.5992], ["Si", 0.8337, 0.6645, 0.5999], ["Si", 0.8293, 0.163, 0.5986], ["C", 0.1668, 0.6674, 0.5848], ["C", 0.3306, 0.9998, 0.5854], ["C", 0.1671, 0.1675, 0.5849], ["C", 0.3354, 0.501, 0.585], ["C", 0.5009, 0.8343, 0.586], ["C", 0.4992, 0.3334, 0.5873], ["C", 0.6683, 0.6671, 0.5858], ["C", 0.8324, 0.9994, 0.5853], ["C", 0.6647, 0.1663, 0.5853], ["C", 0.8345, 0.4993, 0.5854], ["C", 0.9987, 0.8344, 0.5864], ["C", 0.9983, 0.3315, 0.5859], ["Si", 0.1666, 0.6669, 0.5439], ["Si", 0.3325, 1.0, 0.5441], ["Si", 0.1669, 0.1666, 0.5439], ["Si", 0.3342, 0.5002, 0.544], ["Si", 0.5005, 0.8335, 0.5443], ["Si", 0.4995, 0.3333, 0.5448], ["Si", 0.667, 0.6668, 0.5445], ["Si", 0.8331, 0.9995, 0.5441], ["Si", 0.6663, 0.1666, 0.544], ["Si", 0.8335, 0.4999, 0.5441], ["Si", 0.9994, 0.8335, 0.5445], ["Si", 0.9993, 0.3328, 0.5441], ["C", 0.1667, 0.5, 0.5304], ["C", 0.3333, 0.8333, 0.5304], ["C", 0.1667, 1.0, 0.5304], ["C", 0.3333, 0.3333, 0.5304], ["C", 0.5, 0.6667, 0.5304], ["C", 0.5, 0.1667, 0.5304], ["C", 0.6667, 0.5, 0.5304], ["C", 0.8333, 0.8333, 0.5304], ["C", 0.6667, 1.0, 0.5304], ["C", 0.8333, 0.3333, 0.5304], ["C", 0.0, 0.6667, 0.5304], ["C", 0.0, 0.1667, 0.5304], ["Si", 0.1667, 0.5, 0.489], ["Si", 0.3333, 0.8333, 0.489], ["Si", 0.1667, 1.0, 0.489], ["Si", 0.3333, 0.3333, 0.489], ["Si", 0.5, 0.6667, 0.489], ["Si", 0.5, 0.1667, 0.489], ["Si", 0.6667, 0.5, 0.489], ["Si", 0.8333, 0.8333, 0.489], ["Si", 0.6667, 1.0, 0.489], ["Si", 0.8333, 0.3333, 0.489], ["Si", 0.0, 0.6667, 0.489], ["Si", 0.0, 0.1667, 0.489], ["C", 0.1667, 0.6667, 0.4752], ["C", 0.3333, 0.0, 0.4752], ["C", 0.1667, 0.1667, 0.4752], ["C", 0.3333, 0.5, 0.4752], ["C", 0.5, 0.8333, 0.4752], ["C", 0.5, 0.3333, 0.4752], ["C", 0.6667, 0.6667, 0.4752], ["C", 0.8333, 0.0, 0.4752], ["C", 0.6667, 0.1667, 0.4752], ["C", 0.8333, 0.5, 0.4752], ["C", 0.0, 0.8333, 0.4752], ["C", 0.0, 0.3333, 0.4752], ["Si", 0.1667, 0.6667, 0.4339], ["Si", 0.3333, 0.0, 0.4339], ["Si", 0.1667, 0.1667, 0.4339], ["Si", 0.3333, 0.5, 0.4339], ["Si", 0.5, 0.8333, 0.4339], ["Si", 0.5, 0.3333, 0.4339], ["Si", 0.6667, 0.6667, 0.4339], ["Si", 0.8333, 0.0, 0.4339], ["Si", 0.6667, 0.1667, 0.4339], ["Si", 0.8333, 0.5, 0.4339], ["Si", 0.0, 0.8333, 0.4339], ["Si", 0.0, 0.3333, 0.4339], ["C", 1.0, 0.5, 0.4203], ["C", 0.1667, 0.8333, 0.4203], ["C", 0.0, 0.0, 0.4203], ["C", 0.1667, 0.3333, 0.4203], ["C", 0.3333, 0.6667, 0.4203], ["C", 0.3333, 0.1667, 0.4203], ["C", 0.5, 0.5, 0.4203], ["C", 0.6667, 0.8333, 0.4203], ["C", 0.5, 1.0, 0.4203], ["C", 0.6667, 0.3333, 0.4203], ["C", 0.8333, 0.6667, 0.4203], ["C", 0.8333, 0.1667, 0.4203], ["Si", 1.0, 0.5, 0.3789], ["Si", 0.1667, 0.8333, 0.3789], ["Si", 0.0, 0.0, 0.3789], ["Si", 0.1667, 0.3333, 0.3789], ["Si", 0.3333, 0.6667, 0.3789], ["Si", 0.3333, 0.1667, 0.3789], ["Si", 0.5, 0.5, 0.3789], ["Si", 0.6667, 0.8333, 0.3789], ["Si", 0.5, 1.0, 0.3789], ["Si", 0.6667, 0.3333, 0.3789], ["Si", 0.8333, 0.6667, 0.3789], ["Si", 0.8333, 0.1667, 0.3789], ["C", 0.1667, 0.6667, 0.3651], ["C", 0.3333, 0.0, 0.3651], ["C", 0.1667, 0.1667, 0.3651], ["C", 0.3333, 0.5, 0.3651], ["C", 0.5, 0.8333, 0.3651], ["C", 0.5, 0.3333, 0.3651], ["C", 0.6667, 0.6667, 0.3651], ["C", 0.8333, 0.0, 0.3651], ["C", 0.6667, 0.1667, 0.3651], ["C", 0.8333, 0.5, 0.3651], ["C", 0.0, 0.8333, 0.3651], ["C", 0.0, 0.3333, 0.3651], ["H", 0.1667, 0.6667, 0.3417], ["H", 0.3333, 0.0, 0.3417], ["H", 0.1667, 0.1667, 0.3417], ["H", 0.3333, 0.5, 0.3417], ["H", 0.5, 0.8333, 0.3417], ["H", 0.5, 0.3333, 0.3417], ["H", 0.6667, 0.6667, 0.3417], ["H", 0.8333, 0.0, 0.3417], ["H", 0.6667, 0.1667, 0.3417], ["H", 0.8333, 0.5, 0.3417], ["H", 0.0, 0.8333, 0.3417], ["H", 0.0, 0.3333, 0.3417], ["Si", 0.9973, 0.4987, 0.0004], ["Si", 0.1646, 0.8306, 0.0024], ["Si", 0.0017, 0.0027, 0.9986], ["Si", 0.1713, 0.3346, 0.9993], ["Si", 0.3304, 0.6621, 0.9991], ["Si", 0.3358, 0.1671, 0.0015], ["Si", 0.5022, 0.5004, 0.0003], ["Si", 0.6657, 0.8335, 0.9992], ["Si", 0.4974, 0.9968, 0.9998], ["Si", 0.667, 0.3323, 0.9994], ["Si", 0.8358, 0.6684, 0.999], ["Si", 0.8288, 0.1631, 0.9997], ["C", 0.1644, 0.6636, 0.014], ["C", 0.3329, 0.9985, 0.0139], ["C", 0.1682, 0.1674, 0.0134], ["C", 0.3346, 0.4996, 0.014], ["C", 0.4974, 0.8311, 0.0131], ["C", 0.5018, 0.3332, 0.0139], ["C", 0.6688, 0.6681, 0.0128], ["C", 0.834, 1.0, 0.0131], ["C", 0.6637, 0.1641, 0.0137], ["C", 0.8326, 0.4998, 0.0135], ["C", 0.0001, 0.8354, 0.0137], ["C", 0.9999, 0.3316, 0.0121], ["Si", 0.1659, 0.6655, 0.0552], ["Si", 0.3337, 0.9998, 0.0553], ["Si", 0.1668, 0.167, 0.0548], ["Si", 0.3336, 0.5, 0.0549], ["Si", 0.4995, 0.8328, 0.0546], ["Si", 0.5005, 0.3334, 0.055], ["Si", 0.6672, 0.6671, 0.0545], ["Si", 0.8336, 0.9999, 0.0545], ["Si", 0.6658, 0.1658, 0.0549], ["Si", 0.833, 0.5, 0.0548], ["Si", 0.9994, 0.8338, 0.0549], ["Si", 0.0001, 0.3329, 0.0545], ["C", 0.1667, 0.5, 0.0687], ["C", 0.3333, 0.8333, 0.0687], ["C", 0.1667, 1.0, 0.0687], ["C", 0.3333, 0.3333, 0.0687], ["C", 0.5, 0.6667, 0.0687], ["C", 0.5, 0.1667, 0.0687], ["C", 0.6667, 0.5, 0.0687], ["C", 0.8333, 0.8333, 0.0687], ["C", 0.6667, 1.0, 0.0687], ["C", 0.8333, 0.3333, 0.0687], ["C", 0.0, 0.6667, 0.0687], ["C", 0.0, 0.1667, 0.0687], ["Si", 0.1667, 0.5, 0.1101], ["Si", 0.3333, 0.8333, 0.1101], ["Si", 0.1667, 1.0, 0.1101], ["Si", 0.3333, 0.3333, 0.1101], ["Si", 0.5, 0.6667, 0.1101], ["Si", 0.5, 0.1667, 0.1101], ["Si", 0.6667, 0.5, 0.1101], ["Si", 0.8333, 0.8333, 0.1101], ["Si", 0.6667, 1.0, 0.1101], ["Si", 0.8333, 0.3333, 0.1101], ["Si", 0.0, 0.6667, 0.1101], ["Si", 0.0, 0.1667, 0.1101], ["C", 0.1667, 0.6667, 0.1239], ["C", 0.3333, 0.0, 0.1239], ["C", 0.1667, 0.1667, 0.1239], ["C", 0.3333, 0.5, 0.1239], ["C", 0.5, 0.8333, 0.1239], ["C", 0.5, 0.3333, 0.1239], ["C", 0.6667, 0.6667, 0.1239], ["C", 0.8333, 0.0, 0.1239], ["C", 0.6667, 0.1667, 0.1239], ["C", 0.8333, 0.5, 0.1239], ["C", 0.0, 0.8333, 0.1239], ["C", 0.0, 0.3333, 0.1239], ["Si", 0.1667, 0.6667, 0.1651], ["Si", 0.3333, 0.0, 0.1651], ["Si", 0.1667, 0.1667, 0.1651], ["Si", 0.3333, 0.5, 0.1651], ["Si", 0.5, 0.8333, 0.1651], ["Si", 0.5, 0.3333, 0.1651], ["Si", 0.6667, 0.6667, 0.1651], ["Si", 0.8333, 0.0, 0.1651], ["Si", 0.6667, 0.1667, 0.1651], ["Si", 0.8333, 0.5, 0.1651], ["Si", 0.0, 0.8333, 0.1651], ["Si", 0.0, 0.3333, 0.1651], ["C", 1.0, 0.5, 0.1788], ["C", 0.1667, 0.8333, 0.1788], ["C", 0.0, 0.0, 0.1788], ["C", 0.1667, 0.3333, 0.1788], ["C", 0.3333, 0.6667, 0.1788], ["C", 0.3333, 0.1667, 0.1788], ["C", 0.5, 0.5, 0.1788], ["C", 0.6667, 0.8333, 0.1788], ["C", 0.5, 1.0, 0.1788], ["C", 0.6667, 0.3333, 0.1788], ["C", 0.8333, 0.6667, 0.1788], ["C", 0.8333, 0.1667, 0.1788], ["Si", 1.0, 0.5, 0.2202], ["Si", 0.1667, 0.8333, 0.2202], ["Si", 0.0, 0.0, 0.2202], ["Si", 0.1667, 0.3333, 0.2202], ["Si", 0.3333, 0.6667, 0.2202], ["Si", 0.3333, 0.1667, 0.2202], ["Si", 0.5, 0.5, 0.2202], ["Si", 0.6667, 0.8333, 0.2202], ["Si", 0.5, 1.0, 0.2202], ["Si", 0.6667, 0.3333, 0.2202], ["Si", 0.8333, 0.6667, 0.2202], ["Si", 0.8333, 0.1667, 0.2202], ["C", 0.1667, 0.6667, 0.2339], ["C", 0.3333, 0.0, 0.2339], ["C", 0.1667, 0.1667, 0.2339], ["C", 0.3333, 0.5, 0.2339], ["C", 0.5, 0.8333, 0.2339], ["C", 0.5, 0.3333, 0.2339], ["C", 0.6667, 0.6667, 0.2339], ["C", 0.8333, 0.0, 0.2339], ["C", 0.6667, 0.1667, 0.2339], ["C", 0.8333, 0.5, 0.2339], ["C", 0.0, 0.8333, 0.2339], ["C", 0.0, 0.3333, 0.2339], ["H", 0.1667, 0.6667, 0.2573], ["H", 0.3333, 0.0, 0.2573], ["H", 0.1667, 0.1667, 0.2573], ["H", 0.3333, 0.5, 0.2573], ["H", 0.5, 0.8333, 0.2573], ["H", 0.5, 0.3333, 0.2573], ["H", 0.6667, 0.6667, 0.2573], ["H", 0.8333, 0.0, 0.2573], ["H", 0.6667, 0.1667, 0.2573], ["H", 0.8333, 0.5, 0.2573], ["H", 0.0, 0.8333, 0.2573], ["H", 0.0, 0.3333, 0.2573], ["O", 0.3368, 0.6669, 0.6334], ["O", 0.8705, 0.3481, 0.8689], ["O", 0.8055, 0.142, 0.6351], ["O", 0.3234, 0.3441, 0.7397], ["O", 0.1497, 0.8632, 0.7005], ["Sn", 0.4142, 0.6118, 0.7338], ["O", 0.0357, 0.1071, 0.8783], ["O", 0.4001, 0.0634, 0.7407], ["O", 0.6715, 0.3295, 0.9638], ["O", 0.0836, 0.5601, 0.8082], ["O", 0.8582, 0.8459, 0.6837], ["O", 0.1722, 0.3441, 0.6332], ["O", 0.8089, 0.3212, 0.6809], ["O", 0.8207, 0.9211, 0.7383], ["O", 0.3064, 0.1507, 0.6364], ["O", 0.9425, 0.7638, 0.7438], ["Sn", 0.68, 0.2593, 0.7664], ["Sn", 0.2094, 0.2597, 0.6668], ["Sn", 0.8163, 0.3298, 0.9365], ["O", 0.6088, 0.3555, 0.7365], ["O", 0.4841, 0.9909, 0.9625], ["O", 0.6862, 0.014, 0.687], ["O", 0.1659, 0.8265, 0.966], ["Sn", 0.0116, 0.9319, 0.7133], ["O", 0.7206, 0.015, 0.8548], ["Sn", 0.6499, 0.9773, 0.9368], ["O", 0.828, 0.0025, 0.9125], ["O", 0.0801, 0.8783, 0.9167], ["Sn", 0.3682, 0.3618, 0.9376], ["O", 0.9922, 0.329, 0.9179], ["Sn", 0.564, 0.6682, 0.8047], ["O", 0.721, 0.6582, 0.7785], ["O", 0.4205, 0.3648, 0.6844], ["O", 0.0359, 0.5551, 0.6914], ["O", 0.3412, 0.8269, 0.6812], ["O", 0.6835, 0.3344, 0.6356], ["O", 0.2916, 0.1497, 0.8489], ["Sn", 0.6459, 0.152, 0.6613], ["O", 0.0143, 0.0155, 0.9632], ["O", 0.5999, 0.6204, 0.7221], ["O", 0.1458, 0.6606, 0.9157], ["O", 0.8585, 0.4792, 0.7582], ["O", 0.8316, 0.6483, 0.6355], ["Sn", 0.91, 0.4518, 0.8331], ["Sn", 0.8789, 0.1762, 0.882], ["O", 0.315, 0.6506, 0.9641], ["O", 0.8, 0.2884, 0.8044], ["O", 0.9716, 0.2093, 0.8356], ["O", 0.9489, 0.116, 0.7821], ["Sn", 0.694, 0.0009, 0.7328], ["O", 0.4863, 0.7339, 0.8371], ["O", 0.5089, 0.4979, 0.965], ["Sn", 0.2277, 0.6123, 0.6691], ["Sn", 0.9913, 0.6785, 0.9353], ["Sn", 0.9722, 0.3298, 0.7044], ["O", 0.4913, 0.8376, 0.7341], ["O", 0.4853, 0.0131, 0.6346], ["Sn", 0.7496, 0.5785, 0.7389], ["O", 0.5303, 0.5032, 0.8298], ["O", 0.0154, 0.5104, 0.6348], ["O", 0.7007, 0.1576, 0.9106], ["Sn", 0.4446, 0.3003, 0.8205], ["O", 0.1872, 0.3423, 0.9629], ["O", 0.1633, 0.8282, 0.6349], ["O", 0.0055, 0.0288, 0.635], ["O", 0.0189, 0.9286, 0.8136], ["O", 0.8339, 0.5747, 0.8451], ["O", 0.0814, 0.3782, 0.7469], ["O", 0.2405, 0.2582, 0.8044], ["O", 0.8251, 0.5081, 0.9129], ["Sn", 0.5739, 0.5748, 0.6765], ["O", 0.5122, 0.2315, 0.7896], ["Sn", 0.7859, 0.0874, 0.8109], ["O", 0.5061, 0.513, 0.636], ["O", 0.9858, 0.1543, 0.688], ["Sn", 0.0631, 0.5376, 0.7664], ["Sn", 0.0238, 0.0286, 0.9201], ["O", 0.5201, 0.8336, 0.9076], ["Sn", 0.4093, 0.2317, 0.7178], ["O", 0.9912, 0.4974, 0.9631], ["Sn", 0.3025, 0.9867, 0.9405], ["Sn", 0.1483, 0.2384, 0.7649], ["Sn", 0.8656, 0.5157, 0.6612], ["Sn", 0.2897, 0.9792, 0.6626], ["O", 0.4727, 0.1278, 0.6849], ["O", 0.6482, 0.0553, 0.7747], ["O", 0.225, 0.6708, 0.7416], ["Sn", 0.8992, 0.8863, 0.7772], ["O", 0.2086, 0.1078, 0.6922], ["O", 0.1747, 0.4162, 0.6877], ["O", 0.1034, 0.042, 0.7504], ["O", 0.2497, 0.1636, 0.9159], ["O", 0.3145, 0.4721, 0.9109], ["O", 0.6642, 0.842, 0.964], ["Sn", 0.4106, 0.1864, 0.8853], ["Sn", 0.8334, 0.9883, 0.6604], ["O", 0.7012, 0.6959, 0.8822], ["O", 0.5201, 0.3747, 0.907], ["Sn", 0.319, 0.8696, 0.7234], ["O", 0.6768, 0.8323, 0.6359], ["O", 0.7989, 0.2189, 0.7331], ["Sn", 0.1824, 0.5125, 0.9332], ["O", 0.5719, 0.3032, 0.8565], ["O", 0.3464, 0.1661, 0.965], ["O", 0.8517, 0.6774, 0.9636], ["O", 0.4006, 0.0176, 0.9033], ["O", 0.42, 0.6317, 0.6895], ["Sn", 0.602, 0.8054, 0.8724], ["O", 0.8083, 0.1586, 0.9637], ["Sn", 0.0916, 0.1112, 0.8353], ["O", 0.7309, 0.8786, 0.8018], ["O", 0.4007, 0.5918, 0.7761], ["O", 0.7442, 0.5484, 0.6908], ["Sn", 0.6946, 0.5083, 0.8787]]}, "definitions": "The barrier for holes is the channel's valence edge less the insulator's, and that for electrons is the insulator's conduction edge less the channel's. By our own rule, the glass's valence edge passes over one filled level for every 20 anions, which in oxides usually puts it 0.2 to 0.7 eV under the highest, and with nitrogen can put it further. Its conduction edge passes over up to as many empty levels that are spread over fewer than ten atoms.", "run_times": ["r²SCAN and HSE06 on the channel's crystal (8 atoms): 8 s on 16 vCPUs (Intel Xeon).", "melt, quench and vibrations of the glass with PET-MAD, 6 runs (111 atoms): 838 to 2,584 s each on 4 vCPUs (AMD EPYC, Intel Xeon).", "r²SCAN relaxation of the glass in the DFT code, 6 runs (111 atoms): 96 to 337 s each on 16 vCPUs (AMD EPYC).", "levels of the glass in the DFT code, once with HSE06 and twice with dielectric-dependent PBE0, 6 runs (111 atoms): 281 to 1,157 s each on 16 vCPUs (AMD EPYC, Intel Xeon).", "melt and quench of the insulator on the channel with PET-MAD, 10 runs (282 atoms): 877 to 2,039 s each on 16 vCPUs (AMD EPYC, Intel Xeon).", "r²SCAN relaxation of the stack in the DFT code, 10 runs (378 atoms): 220 to 1,164 s each on 16 vCPUs (AMD EPYC, Intel Xeon)."]}